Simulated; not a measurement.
{"material": "perovskite NaTaO₃, as a (110) film at −2% biaxial strain", "wanted": "its permittivity, soft modes and gap, as a capacitor's dielectric", "series": ["perovskite NaTaO₃, as a (hkl) film at −2% biaxial strain: the film's plane changes", "perovskite ATaO₃, as a (110) film at −2% biaxial strain: A changes", "perovskite NaTaO₃, as a (110) film under biaxial strain: the strain changes"], "method": "Plane-wave PAW DFT in VASP 6.6.1 (a patched build, r10), at 0 K and without spin, in a neutral periodic cell, Na₄Ta₄O₁₂. It has a cutoff of 600 eV, mostly the GW potentials, a correction for Pulay stress, and 16 k-points, moved a quarter of a step off Γ. The learned potential PET-MAD searched for distortions from 34 shaken starts, in 2 orientations, and PBEsol relaxed its lowest 2 minima and went on from the lowest. Each functional relaxed the atoms and the lattice itself, and went on downhill wherever a vibration at Γ was unstable, alone or with a strain, whose stiffness was taken from the learned potential. So only distortions with this cell's period were tried. The film is a bulk cell with no surfaces, which can stretch and shear out of its plane. Its strain is counted from the stress-free cell's lattice in the same functional, made cubic at its own volume, and is positive in tension. Force constants are by central differences: along all 57 directions in PBEsol, and along the soft and polar ones (17 in r²SCAN+rVV10 and 14 in the LDA) in the others, with PBEsol's between the rest. Optical permittivities and Born charges are by perturbation theory, which VASP doesn't have for meta-GGAs. So each permittivity that is labelled r²SCAN+rVV10 has that functional's structure and forces, but PBEsol's optical part and Born charges on that structure. For fields of 1 MV/cm, the atoms are relaxed at fixed strain under the field's forces on their zero-field Born charges, with the symmetry that the field leaves. Gaps are on a finer mesh through Γ. A hybrid's is for the r²SCAN+rVV10 structure, as PBEsol's gap there plus the hybrid's change from it on a coarse mesh. The dielectric-dependent hybrid is PBE0 with its share of exact exchange set to 1 over PBEsol's mean optical permittivity there. In r²SCAN+rVV10 the force on an atom of Na has a numerical ripple as it crosses the real-space grid. That was measured by sliding the whole crystal rigidly, at one k-point, and taken off the force constants, though some of it remains in the structure and in the values in a field. ", "definitions": "Permittivities are relative and at fixed strain, for one domain with classical ions at 0 K, and have no part from moving walls, hopping defects or carriers. a, b and c are the conventional axes of the ideal perovskite structure, as this cell deforms them. Where it shears them, values along a, b and c are along the three perpendicular directions that lie nearest to them. A mean is a third of the trace. A numerical range is for every force constant being 0.1 eV/Å² stiffer or softer, and a permittivity is given as over a value where a direction that carries a dipole is too flat to resolve. The permittivity between two fields is the change in electric displacement over the change in field, each applied to the relaxed cell. An axis's soft mode is the lowest transverse vibration that gives at least a tenth of the ions' permittivity along it, or else the one that gives most. Where several give about a tenth, a slight change in the forces can change which that is. Even with no strain, a film's plane can split equal vibrations, and so their share. A negative frequency is an imaginary one. A polar distortion is one that allows a polarisation which the ions on their ideal sites wouldn't, and may be only a dopant's off-centring. Shifts are from the nearest ideal sites, less the anions' mean shift. Their polarisation has no part from the electrons, and includes that of the atoms that move around a dopant or vacancy, which isn't ferroelectricity. Space groups hold within 0.012 Å, and coordinations are Hoppe's effective ones. A cell's framework is the bonds of the cations on Ta's sites, up to 1.3 times each one's mean length. The cell counts as its phase while it keeps most of the ideal framework's bonds, gains few others, and keeps roughly its shape, so it may be tilted, distorted, or rebuilt around a dopant.", "known_errors": ["Against measurements, where the first method is judged by marks that were set beforehand. In these checks alone, a cell with any polar distortion counts as having a 1/ε of 0, since none of the measured crystals is ferroelectric.", "1/ε of titanates and KTaO₃ at room temperature, in r²SCAN+rVV10, PBEsol and the LDA: 5 values are off by a mean 46%, 61% and 32%, or with signs −43%, −61% and −12% (mark 20%). That misses. Scored again afterwards, with each polar cell's own permittivity: 5 values are off by a mean 36%, 42% and 32%, or with signs −33%, −41% and −12%.", "1/ε of rutile, titanates and BaZrO₃ under 50 K, in r²SCAN+rVV10, PBEsol and the LDA: 6 values are off by a mean 32%, 49% and 31%, or with signs −27%, −49% and −2.7% (mark 20%). That misses.", "1/ε between undoped oxides or their axes, in r²SCAN+rVV10, PBEsol and the LDA: 20 changes are off by 23%, 24% and 26% of their mean size (mark 50%); the sign is right in 20, 20 and 20 of 20 (mark 80%). That passes. Scored again afterwards, with each polar cell's own permittivity: 20 changes are off by 24%, 26% and 26% of their mean size; the sign is right in 20, 19 and 20 of 20.", "Whether a crystal, alloy or strained film is ferroelectric when cold, in r²SCAN+rVV10, PBEsol and the LDA: it's right in 17, 15 and 17 of 19 (mark 80%). That passes.", "Anatase's soft mode under strain, with no measurement on strained rutile, in r²SCAN+rVV10, PBEsol and the LDA: 3 changes are off by 113%, 121% and 62% of their mean size (mark 50%); the sign is right in 3, 3 and 3 of 3 (mark 100%). That misses.", "SrTiO₃'s permittivity between ±1 MV/cm at room temperature, from a fit that is probably extrapolated, and which of two directions in rutile a field lowers more, in r²SCAN+rVV10, PBEsol and the LDA: 1 value is off by 39%, 54% and 17%, or with signs 39%, 54% and 17% (mark 30%); the sign is right in 1, 1 and 1 of 1 (mark 100%). That misses.", "Undoped oxides' soft modes at room temperature, in r²SCAN+rVV10, PBEsol and the LDA: 11 values are off by a mean 17%, 27% and 15%, or with signs −14%, −27% and −9% (mark 15%). That misses.", "Lattice constants from rutile to RuO₂, IrO₂ and SnO₂, in r²SCAN+rVV10, PBEsol and the LDA: 6 changes are off by 10%, 17% and 16% of their mean size (mark 20%); the sign is right in 6, 6 and 6 of 6 (mark 100%). That passes.", "Undoped oxides' lattice constants at room temperature, in r²SCAN+rVV10, PBEsol and the LDA: 12 values are off by a mean 0.2%, 0.3% and 1.2%, or with signs −0.2%, −0.3% and −1.2% (mark 0.5%). That passes.", "Undoped oxides' optical permittivity, which for the first method is PBEsol's on its structure, in r²SCAN+rVV10, PBEsol and the LDA: 7 values are off by a mean 15%, 16% and 15%, or with signs 15%, 16% and 15% (mark 10%). That misses.", "Undoped oxides' gaps, mostly optical ones, in HSE06, the dielectric-dependent hybrid, r²SCAN+rVV10, PBEsol and the LDA: 18 values are off by a mean 8%, 6%, 29%, 42% and 40%, or with signs −2.6%, 3.0%, −29%, −42% and −40% (mark 10%); 11 changes are off by 38%, 20%, 38%, 48% and 43% of their mean size (mark 50%); the sign is right in 10, 11, 10, 9 and 10 of 11 (mark 80%). That passes.", "A ferroelectric cell's permittivity is that of one frozen domain. So a dopant or strain that makes it more polar can lower it here, and yet raise it at room temperature, by bringing the Curie point nearer. No such permittivity has a check against measurements.", "A finer k-mesh moved a soft mode's force constant by up to 0.1 eV/Å² in rutile, anatase and SrTiO₃, which is about 3% of a permittivity of 100, and 30% of one of 1,000. Equivalent axes can differ by as much. Four cases were repeated whole on finer meshes, which moved their gaps by under 1%.", "In the first 63 repeats in Quantum ESPRESSO, with other potentials, PBEsol's 1/ε differed by a median 3%. Soft crystals differed more: KTaO₃'s permittivity was about 330 here and 2,500 there, and BaO's 109 and 75.", "The learned potential slightly favours polar forms."], "static_permittivity_along_a_b_c": {"r²SCAN+rVV10": [124, 124, 54.1], "PBEsol": [171, 171, 63.0], "LDA": [112, 112, 54.2]}, "optical_permittivity_along_a_b_c": {"PBEsol on the r²SCAN+rVV10 structure": [5.28, 5.28, 5.24], "PBEsol": [5.27, 5.27, 5.24], "LDA": [5.31, 5.31, 5.27]}, "normal to the film": {"static_permittivity's_numerical_range": {"r²SCAN+rVV10": [146, 166], "PBEsol": [205, 254], "LDA": [130, 147]}}, "its_share_of_the_ions'_permittivity": {"r²SCAN+rVV10": [0.58, 0.58, 0.83], "PBEsol": [0.63, 0.63, 0.84], "LDA": [0.55, 0.55, 0.81]}, "the_cell's_lowest_and_highest_optical_vibration_per_cm": {"PBEsol": [53, 949]}, "gap_eV": {"r²SCAN+rVV10": 3.37, "PBEsol": 2.76, "LDA": 2.85, "HSE06": 4.36, "dielectric-dependent hybrid": 4.6}, "dielectric-dependent_hybrid's_share_of_exact_exchange": 0.19, "space_group": {"r²SCAN+rVV10": "Pnma", "PBEsol": "Pnma", "LDA": "Pnma"}, "a_b_c_A": {"r²SCAN+rVV10": [3.859, 3.859, 3.79], "PBEsol": [3.881, 3.881, 3.813], "LDA": [3.841, 3.841, 3.77]}, "angles_deg": {"r²SCAN+rVV10": [90.0, 90.0, 88.0], "PBEsol": [90.0, 90.0, 88.0], "LDA": [90.0, 90.0, 87.9]}, "volume_per_formula_unit_A3": {"r²SCAN+rVV10": 56.41, "PBEsol": 57.38, "LDA": 55.57}, "mean_polar_shift_of_Ta_along_a_b_c_A": {"r²SCAN+rVV10": [0.0, 0.0, 0.0], "PBEsol": [0.0, 0.0, 0.0], "LDA": [0.0, 0.0, 0.0]}, "mean_angle_at_the_anions_that_join_octahedra_deg": {"r²SCAN+rVV10": 152.9, "PBEsol": 155.3, "LDA": 152.6}, "as_a_film": {"normal_along_a_b_c": [0.71, 0.71, 0.0], "mean_stress_in_the_plane_GPa": {"r²SCAN+rVV10": -5.3, "PBEsol": -5.0, "LDA": -4.9}, "energy_over_the_stress-free_cell_meV_per_formula_unit": {"r²SCAN+rVV10": 32.1, "PBEsol": 32.2, "LDA": 29.9}}, "what_explains_them_in_r²SCAN+rVV10": {"by_element": {"Na": {"mean_bond_A": 2.451, "shortest_bond_A": 2.283, "coordination": 7.2, "largest_shift_A": 0.22, "mean_PBEsol_born_charge_along_a_b_c_e": [1.05, 1.05, 1.07]}, "Ta": {"mean_bond_A": 1.973, "shortest_bond_A": 1.958, "coordination": 6.0, "largest_shift_A": 0.0, "mean_PBEsol_born_charge_along_a_b_c_e": [8.23, 8.23, 8.24]}, "O": {"largest_shift_A": 0.49, "mean_PBEsol_born_charge_along_a_b_c_e": [-3.09, -3.09, -3.1]}}, "framework's_bonds": {"ideal": 24, "lost": 0, "new": 0}, "valence_edge": {"over_the_mean_potential_at_the_oxygen_cores_eV": 121.97, "elements'_shares": {"O": 0.98}}, "conduction_edge": {"over_the_mean_potential_at_the_oxygen_cores_eV": 125.34, "elements'_shares": {"Ta": 0.95, "O": 0.05}}}, "changes": {"from": "perovskite NaTaO₃, as a (110) film at 0% biaxial strain", "1000 over the static permittivity normal to the film": {"r²SCAN+rVV10": -1.9, "PBEsol": -1.5, "LDA": -1.4, "methods_agree_on_the_sign": "yes"}, "1000 over the mean static permittivity": {"r²SCAN+rVV10": 1.6, "PBEsol": 1.5, "LDA": 1.9, "methods_agree_on_the_sign": "yes"}, "the gap, in eV": {"r²SCAN+rVV10": 0.1, "PBEsol": 0.1, "LDA": 0.07, "HSE06": 0.1, "dielectric-dependent hybrid": 0.11, "methods_agree_on_the_sign": "yes"}}, "r²SCAN+rVV10_structure": {"cell_A": [[3.928, 3.928, 0.0], [3.79, -3.79, 0.0], [0.0, 0.0, -7.58]], "fractional_positions": {"Na": "0.9623 0.9883 0.5000; 0.0377 0.0117 0.0000; 0.4623 0.5117 0.5000; 0.5377 0.4883 0.0000", "Ta": "0.0000 0.5000 0.7500; 0.0000 0.5000 0.2500; 0.5000 0.0000 0.7500; 0.5000 0.0000 0.2500", "O": "0.0192 0.4102 0.5000; 0.9808 0.5898 0.0000; 0.2853 0.2877 0.7956; 0.5192 0.0898 0.5000; 0.2853 0.2877 0.2044; 0.4808 0.9102 0.0000; 0.2147 0.7877 0.7044; 0.2147 0.7877 0.2956; 0.7853 0.2123 0.7956; 0.7147 0.7123 0.7044; 0.7853 0.2123 0.2044; 0.7147 0.7123 0.2956"}}, "run_times": ["a search with the learned potential PET-MAD, 2 runs (20 atoms): 89 to 101 s each on 16 vCPUs (AMD EPYC).", "PBEsol relaxation in VASP, 6 runs (20 atoms): 74 to 219 s each on 16 vCPUs (AMD EPYC, Intel Xeon).", "PBEsol forces on displaced atoms in VASP, 4 runs (20 atoms): 404 to 513 s each on 16 vCPUs (AMD EPYC, Intel Xeon).", "r²SCAN+rVV10 relaxation in VASP, 2 runs (20 atoms): 892 to 1,005 s each on 16 vCPUs (AMD EPYC, Intel Xeon).", "PBEsol permittivity and Born charges by perturbation theory in VASP, 3 runs (20 atoms): 402 to 524 s each on 16 vCPUs (AMD EPYC, Intel Xeon).", "r²SCAN+rVV10 forces on displaced atoms in VASP, 7 runs (20 atoms): 397 to 849 s each on 16 vCPUs (AMD EPYC, Intel Xeon).", "r²SCAN+rVV10 forces on a crystal that slides across the grid in VASP, 4 runs (20 atoms): 260 to 466 s each on 16 vCPUs (AMD EPYC).", "r²SCAN+rVV10 relaxation under constant forces in VASP (20 atoms): 971 s on 16 vCPUs (Intel Xeon).", "r²SCAN+rVV10 levels on a fine mesh in VASP (20 atoms): 395 s on 16 vCPUs (AMD EPYC).", "PBEsol relaxation under constant forces in VASP (20 atoms): 227 s on 16 vCPUs (AMD EPYC).", "PBEsol levels on a fine mesh in VASP, 3 runs (20 atoms): 118 to 158 s each on 16 vCPUs (AMD EPYC).", "LDA relaxation in VASP, 2 runs (20 atoms): 160 to 170 s each on 16 vCPUs (AMD EPYC, Intel Xeon).", "LDA forces on displaced atoms in VASP, 2 runs (20 atoms): 386 to 421 s each on 16 vCPUs (AMD EPYC, Intel Xeon).", "LDA permittivity and Born charges by perturbation theory in VASP (20 atoms): 497 s on 16 vCPUs (AMD EPYC).", "LDA relaxation under constant forces in VASP (20 atoms): 160 s on 16 vCPUs (AMD EPYC).", "LDA levels on a fine mesh in VASP (20 atoms): 119 s on 16 vCPUs (AMD EPYC).", "HSE06 single point in VASP, 2 runs (20 atoms): 523 to 619 s each on 32 vCPUs (AMD EPYC).", "dielectric-dependent hybrid single point in VASP (20 atoms): 196 s on 32 vCPUs (Intel Xeon)."]}